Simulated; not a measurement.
{"formula": "C12H16N2NiO8", "space_group": "P-1", "property": "electric field gradients and quadrupole couplings", "method": {"name": "r²SCAN+rVV10", "program": "our DFT code", "known_error": "In our tests on 74 crystals, none a known magnet or with a U, 83 quadrupole couplings lay typically 10% from the measured ones, but small ones can be far off, and in four salts with nearly degenerate d orbitals Fe's Mössbauer splittings were mostly 1.6 to 3 times too large."}, "notes": ["The gradients are for atoms at rest. Vzz is the tensor's principal value of largest size. A coupling is the size of eQVzz/h, for the isotope's tabulated quadrupole moment Q (Stone, IAEA, INDC(NDS)-0833, 2021). A site's number counts its element's sites in the structure's order.", "The gradient at Ni is less sure than the known error says. In our repeats of gradients over 0.3 × 10²¹ V/m² that passed our other checks, our DFT code's and VASP's sizes differed by over a quarter at 17 of 48 sites of Ni and 12 of 44 of Ir, against 4% of all others.", "The gradients are those of the magnetic state, whose order, uneven filling of the orbitals or slight distortion can give a site a gradient or an asymmetry that the structure's symmetry forbids. Where it makes a site's atoms differ, the largest is given. An NQR line leaves out the hyperfine field of that order, which would split it.", "Our tests had no ²H, and no ¹⁴N in a molecule. Where water or a CH₃, NH₃ or NH₄ group turns, a measured coupling is an average, and can be far smaller.", "The remaining notes are on the crystal's structure and ground state.", "Without a U, the gap in r²SCAN+rVV10 of a compound with moments on an open d shell can be several times too narrow.", "r²SCAN+rVV10 can choose the wrong magnetic order, or give one to a crystal that really has none."], "caution": "Some of these results are doubtful; see the notes after them.", "structure": {"cell": {"a": 6.178, "b": 6.685, "c": 9.242, "alpha": 96.62, "beta": 105.01, "gamma": 113.75}, "sites": [["N", "2i", 0.2344, 0.1418, 0.226], ["H", "2i", 0.0679, 0.9155, 0.7003], ["H", "2i", 0.0754, 0.6699, 0.8851], ["H", "2i", 0.1193, 0.3303, 0.8672], ["H", "2i", 0.1638, 0.6649, 0.552], ["H", "2i", 0.1855, 0.2002, 0.5805], ["H", "2i", 0.2763, 0.7824, 0.0518], ["H", "2i", 0.3453, 0.2727, 0.8835], ["H", "2i", 0.4417, 0.7848, 0.8269], ["Ni", "1a", 0, 0, 0], ["C", "2i", 0.1332, 0.1405, 0.3382], ["C", "2i", 0.2737, 0.2025, 0.4933], ["C", "2i", 0.3147, 0.6801, 0.2968], ["C", "2i", 0.3635, 0.7202, 0.5801], ["C", "2i", 0.4697, 0.7314, 0.464], ["C", "2i", 0.4831, 0.2153, 0.2668], ["O", "2i", 0.0789, 0.5871, 0.2616], ["O", "2i", 0.1877, 0.8172, 0.9587], ["O", "2i", 0.2249, 0.2762, 0.9333], ["O", "2i", 0.4331, 0.7401, 0.2048]], "relaxed_in": "r²SCAN+rVV10", "starting_structure": "a measured one from the Crystallography Open Database"}, "values": {"sites": {"N": {"Vzz_1e21_V_per_m2": -7.1, "asymmetry": 0.24, "Vzz_axis": "at 59° to its shortest bond (to C)", "isotope": "14N", "quadrupole_coupling_size_MHz": 3.51, "highest_NQR_line_MHz": 2.85}, "H1": {"Vzz_1e21_V_per_m2": 2.75, "asymmetry": 0.07, "isotope": "2H", "quadrupole_coupling_size_MHz": 0.19, "highest_NQR_line_MHz": 0.146}, "H2": {"Vzz_1e21_V_per_m2": 3.38, "asymmetry": 0.12, "isotope": "2H", "quadrupole_coupling_size_MHz": 0.234, "highest_NQR_line_MHz": 0.182}, "H3": {"Vzz_1e21_V_per_m2": 3.34, "asymmetry": 0.13, "isotope": "2H", "quadrupole_coupling_size_MHz": 0.231, "highest_NQR_line_MHz": 0.18}, "H4": {"Vzz_1e21_V_per_m2": 2.89, "asymmetry": 0.03, "isotope": "2H", "quadrupole_coupling_size_MHz": 0.2, "highest_NQR_line_MHz": 0.151}, "H5": {"Vzz_1e21_V_per_m2": 2.88, "asymmetry": 0.04, "isotope": "2H", "quadrupole_coupling_size_MHz": 0.199, "highest_NQR_line_MHz": 0.151}, "H6": {"Vzz_1e21_V_per_m2": 2.7, "asymmetry": 0.13, "isotope": "2H", "quadrupole_coupling_size_MHz": 0.187, "highest_NQR_line_MHz": 0.146}, "H7": {"Vzz_1e21_V_per_m2": 3.58, "asymmetry": 0.13, "isotope": "2H", "quadrupole_coupling_size_MHz": 0.247, "highest_NQR_line_MHz": 0.193}, "H8": {"Vzz_1e21_V_per_m2": 2.72, "asymmetry": 0.08, "isotope": "2H", "quadrupole_coupling_size_MHz": 0.188, "highest_NQR_line_MHz": 0.145}, "Ni": {"Vzz_1e21_V_per_m2": -4.8, "asymmetry": 0.32, "isotope": "61Ni", "quadrupole_coupling_size_MHz": 18.8, "highest_NQR_line_MHz": 9.56}, "C1": {"Vzz_1e21_V_per_m2": 2.93, "asymmetry": 0.83}, "C2": {"Vzz_1e21_V_per_m2": 3.1, "asymmetry": 0.01}, "C3": {"Vzz_1e21_V_per_m2": 3.66, "asymmetry": 0.23}, "C4": {"Vzz_1e21_V_per_m2": 3.17, "asymmetry": 0.02}, "C5": {"Vzz_1e21_V_per_m2": 3.38, "asymmetry": 0.28}, "C6": {"Vzz_1e21_V_per_m2": 3.25, "asymmetry": 0.84}, "O1": {"Vzz_1e21_V_per_m2": -13.3, "asymmetry": 0.49, "isotope": "17O", "quadrupole_coupling_size_MHz": 8.24, "highest_NQR_line_MHz": 2.37}, "O2": {"Vzz_1e21_V_per_m2": -12.2, "asymmetry": 0.7, "isotope": "17O", "quadrupole_coupling_size_MHz": 7.57, "highest_NQR_line_MHz": 2.11}, "O3": {"Vzz_1e21_V_per_m2": -13.8, "asymmetry": 0.67, "isotope": "17O", "quadrupole_coupling_size_MHz": 8.57, "highest_NQR_line_MHz": 2.39}, "O4": {"Vzz_1e21_V_per_m2": -12.7, "asymmetry": 0.57, "isotope": "17O", "quadrupole_coupling_size_MHz": 7.88, "highest_NQR_line_MHz": 2.24}}}, "ground_state": {"method": "r²SCAN+rVV10", "program": "our DFT code", "energy_above_hull_meV_per_atom": 135, "magnetic_order": "ferromagnetic", "kind_of_order_is_decided_in_this_method": false}, "notes_on_the_results": {"notes": ["By Löwdin's projections, N's p orbital along the axis of Vzz holds 1.56 electrons, and the two across it 1.19 each on average. These counts move charge from anions to cations, so they compare only between sites with like neighbours, and to about 0.03 electron. In our tests such counts followed large changes of a gradient, but not always those of about 10%.", "Where the asymmetry is near 1, Vzz's sign and axis say little.", "The remaining notes are on the crystal's structure and ground state.", "The magnetic order is undecided, since the lowest states are too close to rank with confidence.", "The gap depends on the order: in r²SCAN+rVV10 and on the same k-points, another state, with opposed spins and no net moment, has a gap that is 0.07 eV wider."]}, "run_times": {"this_property": ["Our DFT code, r²SCAN+rVV10 single point with electric field gradients (39 atoms, 144 k-points, spin-polarised): 65 s on 16 vCPUs (Intel Xeon).", "Our DFT code, r²SCAN+rVV10 single point (39 atoms, 144 k-points, spin-polarised): 2.0 min on 16 vCPUs (Intel Xeon).", "Together these used 49 vCPU-minutes."]}}